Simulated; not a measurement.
{"title": "The resistivity that dilute W adds to RuSi (CsCl type)", "method": "Plane-wave PAW DFT in our DFT code, at 570 eV with a Fermi–Dirac smearing of 0.1 eV. In a small cell of 64 sites, r²SCAN relaxed each defect from one or more shaken starts with no symmetry, and the lowest end was searched for lower electronic and magnetic states in each functional but LAK, which is run without spin, and only where r²SCAN finds no moment. A moment that gains under 0.01 eV is dropped. That form, and up to two within 0.2 eV of it, were then relaxed with their symmetry held in a large cell of 216 sites at the crystal's own lattice, which chose between them. The resistivity is that of a lone defect in the infinite metal, to all orders in the large cell's self-consistent potential (on 4×4×4 k-points), and is averaged over its equivalent sites and orientations. One at.% is one defect for each 100 of the crystal's atoms. PBEsol, RPBE and LAK take the same structure, scaled to their own volume of the crystal. It's the cold, dilute limit, with no phonons, clusters or Kondo effect, and with no spin–orbit coupling unless that is named.", "our tests": "In our r²SCAN tests on about ten symmetric defects in six good metals, a denser mesh or a smearing of 0.04 eV changed the resistivity by at most 2%, and a cell of half the size by at most 4% (or 5% for one very weak scatterer). On 28 impurities' places, about twice as many fresh starts of the same kinds found nothing lower by more than about 0.01 eV, but other kinds of start often did. The functionals' spread is no bound on the error. Where H, B, C, N, O, F, P, S, Cl or Ar stands for a host atom, it was also searched from farther off that site. That found a lower form or pair at about one site in five, as their records say. Other guests had that search only in a few roomy hosts. About 600 of the searched sites also had a wider search in VASP, which led to a still lower form or pair at about 4% of them, so some of the rest probably have one too.", "lab check": "This method passed its lab check on elemental metals. The main method differed from the measured residual resistivities of 67 solutes and vacancies, in 12 elemental metals, by 30% on average, where our limit for passing is 35%. The 6 vacancies were off by a factor of 1.6 on average (5 too high), and the 12 solutes in cobalt by a factor of 1.6 on average (11 too low). The worst was a magnetic solute, too low by a factor of 4.9 in r²SCAN, but within a quarter in three other functionals. The main method differed from 6 less certain values, among them Ru's only two, by a factor of 2.3 on average. We found no measurement for Rh, Ir or a compound.", "host": {"formula": "RuSi", "structure": "CsCl type", "space group": "Pm-3m (221)", "a, b and c in r²SCAN, Å": [2.914, 2.914, 2.914]}, "defects": [{"defect": "W on the Si site", "the added resistivity in the dilute limit, in µΩ·cm per at.%, as a mean over directions": {"r²SCAN": 17.1, "PBEsol": 15.6, "RPBE": 15.0, "LAK": 16.5}, "the methods' range, as % of their mean": 13, "that resistivity from the small cell, in r²SCAN": {"relaxed": 18.0, "with the host's atoms left on their sites": 17.1, "relaxed, with spin–orbit coupling": 21.6}, "the relaxed defect, in r²SCAN": {"nearest atoms' distances from it, Å (and those of their sites in the perfect crystal)": ["8 Ru at 2.56 (2.52)", "6 Si at 2.93 (2.91)"], "largest move of a host atom, Å": 0.04, "swelling of the crystal at a fixed number of sites, Å³, from the stress": 7.8, "Bader charge, e": 1.05, "host atoms' median Bader charges, e": {"Si": 0.77, "Ru": -0.77}}, "search": {"starts": 1}, "doubts": ["Some of these results are doubtful; see the notes after them."], "notes_on_the_results": {"doubts": ["Spin–orbit coupling, which these values lack, raises the small cell's by 20%."]}}, {"defect": "W on the Ru site", "the added resistivity in the dilute limit, in µΩ·cm per at.%, as a mean over directions": {"r²SCAN": 5.22, "PBEsol": 5.76, "RPBE": 5.19, "LAK": 5.01}, "the methods' range, as % of their mean": 14, "that resistivity from the small cell, in r²SCAN": {"relaxed": 7.23, "with the host's atoms left on their sites": 6.23, "relaxed, with spin–orbit coupling": 8.24}, "the relaxed defect, in r²SCAN": {"nearest atoms' distances from it, Å (and those of their sites in the perfect crystal)": ["8 Si at 2.52 (2.52)", "6 Ru at 2.98 (2.91)"], "largest move of a host atom, Å": 0.07, "swelling of the crystal at a fixed number of sites, Å³, from the stress": 2.4, "Bader charge, e": -0.06, "host atoms' median Bader charges, e": {"Si": 0.78, "Ru": -0.78}}, "search": {"starts": 1}, "doubts": ["Some of these results are doubtful; see the notes after them."], "notes_on_the_results": {"doubts": ["The small cell's value is 39% higher, so the large one's may not have converged."]}}], "where it sits": {"about": "Each place's energy over the lowest one's, in eV, with any host atom that it replaces returned to the crystal. Vibrations are left out, and this doesn't say how much dissolves. The energies depend on the host's chemical potentials, and are given at the two outer bounds, where one of its own point defects costs nothing. A compound that forms a second phase first can stop an eV or more short of either. A functional is left out if those defects lack it, or if in it they would form by themselves. A place that is lowest at both bounds is lowest at any composition, and otherwise these don't settle it. From the small cell to the large one, the difference between the host's two chemical potentials moves in r²SCAN by about 0.8 eV at the bound that is rich in Ru and 0.3 eV at the bound that is rich in Si, so these energies may not have converged.", "at the bound that is rich in Ru": {"on the Ru site": {"r²SCAN": 0.0, "PBEsol": 0.0, "RPBE": 0.0}}, "at the bound that is rich in Si": {"on the Si site": {"r²SCAN": 3.9, "PBEsol": 4.21, "RPBE": 3.76}, "on the Ru site": {"r²SCAN": 0.0, "PBEsol": 0.0, "RPBE": 0.0}}, "halfway between those": {"on the Si site": {"r²SCAN": 3.16, "PBEsol": 2.66, "RPBE": 2.51}, "on the Ru site": {"r²SCAN": 0.0, "PBEsol": 0.0, "RPBE": 0.0}}}, "series": ["The resistivity of W in place of an atom in conductors for wiring", "The resistivity of foreign atoms on the Si site of RuSi (CsCl type)", "The resistivity of foreign atoms on the Ru site of RuSi (CsCl type)"], "structures, in r²SCAN": {"crystal": {"primitive vectors, Å": [[2.9138, 0.0, 0.0], [0.0, 2.9138, 0.0], [0.0, 0.0, 2.9138]], "atoms, Å": ["Si 1.4569 1.4569 1.4569", "Ru 0 0 0"], "supercell, in primitive vectors": [[3, 3, 3], [-3, 3, -3], [-3, -3, 3]]}, "W on the Si site": {"place in the crystal, Å": [1.457, 1.457, 1.457], "nearest atoms, from there": ["W 0 0 0", "Ru 1.48 -1.48 -1.48", "Ru 1.48 1.48 -1.48", "Ru 1.48 -1.48 1.48", "Ru -1.48 -1.48 -1.48", "Ru -1.48 -1.48 1.48", "Ru -1.48 1.48 -1.48", "Ru -1.48 1.48 1.48", "Ru 1.48 1.48 1.48", "Si 2.932 0 0", "Si -2.932 0 0", "Si 0 0 2.932", "Si 0 0 -2.932", "Si 0 2.932 0", "Si 0 -2.932 0", "Si 0 2.932 -2.932", "Si 0 -2.932 2.932", "Si 0 -2.932 -2.932", "Si 2.932 2.932 0", "Si 2.932 -2.932 0", "Si 2.932 0 2.932", "Si 2.932 0 -2.932", "Si -2.932 0 2.932", "Si -2.932 2.932 0", "Si 0 2.932 2.932", "Si -2.932 -2.932 0", "Si -2.932 0 -2.932"]}, "W on the Ru site": {"place in the crystal, Å": [0.0, 0.0, 0.0], "nearest atoms, from there": ["W 0 0 0", "Si 1.456 -1.456 -1.456", "Si -1.457 1.457 1.457", "Si 1.456 1.457 1.457", "Si 1.456 1.457 -1.456", "Si 1.456 -1.456 1.457", "Si -1.457 -1.456 -1.456", "Si -1.457 -1.456 1.457", "Si -1.457 1.457 -1.456", "Ru 2.982 0 0", "Ru -2.982 0 0", "Ru 0 0 2.982", "Ru 0 0 -2.982", "Ru 0 2.982 0", "Ru 0 -2.982 0", "Ru 0 2.926 -2.926", "Ru 0 -2.926 2.926", "Ru 0 -2.926 -2.926", "Ru 2.926 2.926 0", "Ru 2.926 -2.926 0", "Ru 2.926 0 2.926", "Ru 2.926 0 -2.926", "Ru -2.926 0 2.926", "Ru -2.926 2.926 0", "Ru 0 2.926 2.926", "Ru -2.926 -2.926 0", "Ru -2.926 0 -2.926"]}}, "run_times": ["r²SCAN relaxation of the perfect crystal in our DFT code (2 atoms): 6 s on 8 vCPUs (AMD EPYC).", "r²SCAN relaxations from several starts, without symmetry, in our DFT code, 2 runs (64 atoms): 293 to 404 s each on 16 vCPUs (AMD EPYC).", "r²SCAN search for lower electronic states in our DFT code, 2 runs (64 atoms): 388 to 428 s each on 16 vCPUs (AMD EPYC 9755).", "PBEsol stresses of the perfect crystal, for its volume, in our DFT code (2 atoms): 8 s on 8 vCPUs (AMD EPYC).", "PBEsol search for lower electronic states in our DFT code, 2 runs (64 atoms): 76 to 87 s each on 16 vCPUs (AMD EPYC).", "RPBE stresses of the perfect crystal, for its volume, in our DFT code (2 atoms): 8 s on 8 vCPUs (AMD EPYC).", "RPBE search for lower electronic states in our DFT code, 2 runs (64 atoms): 235 to 262 s each on 16 vCPUs (Intel Xeon).", "r²SCAN relaxation in our DFT code, 2 runs (216 atoms): 83 to 152 s each on 16 vCPUs (AMD EPYC, Intel Xeon 6975P-C).", "r²SCAN residual resistivity in our DFT code, 6 runs (64 to 216 atoms): 31 to 780 s each on 16 vCPUs (AMD EPYC, AMD EPYC 9755, AMD EPYC 9R45, Intel Xeon, Intel Xeon 6975P-C).", "PBEsol residual resistivity in our DFT code, 2 runs (216 atoms): 378 to 429 s each on 16 vCPUs (AMD EPYC 9755, Intel Xeon).", "RPBE residual resistivity in our DFT code, 2 runs (216 atoms): 461 to 1,112 s each on 16 vCPUs (AMD EPYC 9755, Intel Xeon).", "LAK stresses of the perfect crystal, for its volume, in our DFT code (2 atoms): 13 s on 8 vCPUs (AMD EPYC).", "LAK residual resistivity in our DFT code, 2 runs (216 atoms): 275 to 638 s each on 16 vCPUs (AMD EPYC, Intel Xeon 6975P-C).", "r²SCAN+SOC residual resistivity in our DFT code, 2 runs (64 atoms): 842 to 1,777 s each on 16 vCPUs (Intel Xeon).", "r²SCAN single point on the perfect supercell in our DFT code, 2 runs (64 to 216 atoms): 9 to 31 s each on 16 vCPUs (AMD EPYC).", "PBEsol single point on the perfect supercell in our DFT code (216 atoms): 29 s on 16 vCPUs (AMD EPYC).", "RPBE single point on the perfect supercell in our DFT code (216 atoms): 32 s on 16 vCPUs (AMD EPYC).", "r²SCAN stresses of the perfect crystal, for its volume, in our DFT code (2 atoms): 15 s on 8 vCPUs (AMD EPYC)."]}